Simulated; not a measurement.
{"material": "AlN with Zn on 4.17% of the cation sites and Sn on 4.17% of the cation sites, stress-free", "series": ["AlN with 2 Zn on cation sites and 2 X on cation sites, in a cell of 48 formula units, stress-free: the element X changes", "AlN with 2 X on cation sites and 2 Sn on cation sites, in a cell of 48 formula units, stress-free: the element X changes", "AlN with n Zn on cation sites and n Sn on cation sites, in a cell of 48 formula units, stress-free: the number n changes"], "method": "Plane-wave PAW DFT in our DFT code, with static nuclei, in a neutral periodic cell of 48 formula units, Al44Zn2Sn2N48. Structures were searched with the learned potential PET-MAD, which also proposed the steps, and relaxed on r²SCAN+rVV10's forces at the k-point (¼, ¼, ¼). Values in r²SCAN, PBEsol and LDA are each relaxed again in that functional, on its own lattice, and HSE06's are single points on the r²SCAN+rVV10 structures. Energies, gaps and charges are taken on four k-points that include Γ, after a search for lower electronic states, which also tries spin in the main method, and in the others if the gap is narrow. A gap is between the last filled and the first empty level there, a defect's included. The smooth cutoff is centred at 570 eV, or 510 eV in HSE06. The cell's size and c/a are free, and it keeps its hexagonal shape. The cations are in one fixed quasi-random arrangement. Coordinations are Hoppe's effective ones, with their weighted bond lengths. The dopants' and vacancies' sites aren't searched again in the reversed state, so it can differ in energy. Uniform reversal is a climbing elastic band on which the columns of atoms along c are held in step. The atoms are otherwise free. A barrier is its top over the starting state. That top wasn't tested for a second unstable direction, so a lower way may lie beside it. The polarisation is half the charge that a reversal moves along c, by Berry phases. Those phases, and the images' and the reversed state's energies, are at (¼, ¼, ¼). The steepest slope is the field along c at which the band's own path would run downhill throughout. Nothing is relaxed in a field, so it only estimates the intrinsic coercive field. Real films switch by nuclei and moving walls, at lower fields. The free path holds no atoms, and its barrier depends on the cell's size. It was searched with PET-MAD, on which its way between the saddles rests. The other methods have only the saddle that is highest in the main one.", "known_errors": ["The checks against measurements give mean differences, for r²SCAN+rVV10 unless another method is named. Our marks were set beforehand. A value's is in brackets, and changes between compositions or stresses have to be within 50% of their size, with 80% going the right way.", "The polarisation, against the remanent one of AlScN, AlBN, AlYN, AlGdN, GaScN and ZnMgO films: 7% off on 15 values (mark 10%); the changes are 37% off; 6 of 6 go the right way. This met our marks.", "The steepest slope of a uniform reversal's energy against its polarisation, in stress-free cells, against alloy films' coercive fields: 4.0 times as large on 9 values (mark 50%). This missed our marks. In clamped AlScN it's 6 times. Films switch by nuclei and moving walls.", "That slope's relative changes, against those of coercive fields: the changes are 39% off; 12 of 14 go the right way. This met our marks.", "Barriers have no measured values. Other dopants weren't checked, nor the effects of vacancies.", "VASP's r²SCAN+rVV10 differs by 1% on 6 barriers (of 228 meV per formula unit on average).", "In undoped crystals, on 24 barriers (of 409 meV per formula unit on average), the differences from the RPA are 3% for r²SCAN+rVV10, 4% for r²SCAN, 8% for PBEsol, 4% for LDA and 2% for HSE06.", "The free path is searched twice, the second time harder, and the lower sound one is kept. ", "Our DFT code warns that the Berry phases' mesh is coarse, but 2×2×4 k-points changed 7 polarisations by 0.2% at most.", "Another quasi-random arrangement of the dopants changed 12 uniform barriers by 4% on average, and 19 meV per formula unit at most."], "starting_state": {"r²SCAN+rVV10": {"a_A": 3.125, "c_A": 5.014, "c_over_a": 1.605, "mean_u": 0.3812, "least_and_most_buckling_of_a_column_A": [0.51, 0.63], "volume_per_cation_site_A3": 21.2, "by_element": {"Al": {"coordination": 4.0, "bond_A": 1.891, "bader_charge_e": 2.5}, "Zn": {"coordination": 4.0, "bond_A": 2.024, "bader_charge_e": 1.09}, "Sn": {"coordination": 4.0, "bond_A": 2.038, "bader_charge_e": 2.05}, "N": {"coordination": 3.9, "bond_A": 1.899, "bader_charge_e": -2.42}}}, "gap_eV": {"r²SCAN+rVV10": 3.66, "HSE06": 4.53}}, "uniform_reversal": {"by the layered hexagonal structure": {"motion": "Each buckled layer flattens, and buckles the other way.", "barrier_meV_per_formula_unit": {"r²SCAN+rVV10": 248.9, "r²SCAN": 258.0, "PBEsol": 217.8, "LDA": 218.4, "HSE06": 247.0}, "polarisation_uC_per_cm2": {"r²SCAN+rVV10": 133.7, "r²SCAN": 133.4, "PBEsol": 132.7, "LDA": 134.9}, "steepest_slope_as_a_field_there_and_back_MV_per_cm": {"r²SCAN+rVV10": [31.6, 32.0], "r²SCAN": [32.3, 32.6], "PBEsol": [28.0, 28.2], "LDA": [28.5, 28.8]}, "reversed_state's_energy_meV_per_formula_unit": {"r²SCAN+rVV10": 3.3, "r²SCAN": 3.2, "PBEsol": 3.3, "LDA": 3.4}, "r²SCAN+rVV10": {"anions'_mean_travel_against_the_cations_A": 1.191, "effective_charge_of_an_anion_over_that_travel_e": -2.97, "images": {"charge_switched_uC_per_cm2": [0.0, 8.4, 21.3, 41.0, 68.9, 106.0, 155.4, 185.1, 210.6, 232.0, 247.6, 259.0, 267.3], "energy_meV_per_formula_unit": [0.0, 18.8, 71.2, 146.6, 215.9, 246.4, 249.2, 237.7, 196.5, 131.7, 68.7, 22.1, 3.3], "largest_force_left_eV_per_A": 0.06}}, "top": {"r²SCAN+rVV10": {"a_A": 3.298, "c_A": 4.248, "c_over_a": 1.288, "mean_u": 0.5181, "least_and_most_buckling_of_a_column_A": [-0.08, -0.06], "volume_per_cation_site_A3": 20.0, "by_element": {"Al": {"coordination": 4.4, "bond_A": 1.938, "bader_charge_e": 2.52}, "Zn": {"coordination": 4.5, "bond_A": 2.062, "bader_charge_e": 1.15}, "Sn": {"coordination": 4.8, "bond_A": 2.067, "bader_charge_e": 2.2}, "N": {"coordination": 4.4, "bond_A": 1.946, "bader_charge_e": -2.45}}}, "gap_eV": {"r²SCAN+rVV10": 3.2, "HSE06": 3.99}}}}, "lowest_free_path_found": {"search": "PET-MAD relaxed 10 paths, towards 1 reversed state. The one that was kept, by its r²SCAN+rVV10 top, began as the route by the layered hexagonal structure, taken by single columns. It has 22 high summits in PET-MAD, of which r²SCAN+rVV10 refined 1.", "barrier_meV_per_formula_unit": {"r²SCAN+rVV10": 91.2, "r²SCAN": 87.3, "PBEsol": 88.9, "LDA": 92.7, "HSE06": 87.2}, "r²SCAN+rVV10": {"barrier_eV_per_cell": 4.38, "barrier_over_the_lowest_uniform_one": 0.37, "columns_at_the_top": {"under a fifth of the way": 7, "on their way": 1, "over four fifths of the way": 16}}, "top": {"r²SCAN+rVV10": {"a_A": 3.135, "c_A": 5.079, "c_over_a": 1.62, "mean_u": 0.5467, "least_and_most_buckling_of_a_column_A": [-0.65, 0.66], "volume_per_cation_site_A3": 21.62, "by_element": {"Al": {"coordination": 3.9, "bond_A": 1.887, "bader_charge_e": 2.5}, "Zn": {"coordination": 4.0, "bond_A": 2.03, "bader_charge_e": 1.09}, "Sn": {"coordination": 3.9, "bond_A": 2.03, "bader_charge_e": 2.07}, "N": {"coordination": 3.9, "bond_A": 1.895, "bader_charge_e": -2.42}}}, "gap_eV": {"r²SCAN+rVV10": 3.54, "HSE06": 4.38}}}, "changes": {"from": "AlN, stress-free", "the barrier to uniform reversal by the layered hexagonal structure, in meV per formula unit": {"r²SCAN+rVV10": 22.7, "r²SCAN": 23.2, "PBEsol": 23.3, "LDA": 24.3, "HSE06": 23.4, "methods_agree_on_the_sign": "yes"}, "the barrier on the lowest free path found, in meV per formula unit": {"r²SCAN+rVV10": -3.8, "r²SCAN": -4.1, "PBEsol": -3.6, "LDA": -3.3, "HSE06": -4.8, "methods_agree_on_the_sign": "yes"}, "the polarisation that reverses by the layered hexagonal structure, in μC/cm²": {"r²SCAN+rVV10": -1.3, "r²SCAN": -1.3, "PBEsol": -1.1, "LDA": -1.1, "methods_agree_on_the_sign": "yes"}}, "r²SCAN+rVV10_structure_at_the_top_by_the_layered_hexagonal_structure": {"cell_A": [[9.894, 0.0, 0.0], [0.0, 11.424, 0.0], [0.0, 0.0, 8.495]], "fractional_positions": {"Al": "0.0010 0.0003 0.9663; 0.1673 0.2476 0.9665; 0.0000 0.1668 0.2140; 0.1633 0.4151 0.2065; 0.9990 0.0011 0.4654; 0.1640 0.2479 0.4650; 0.0001 0.1663 0.7175; 0.1609 0.4139 0.7260; 0.9976 0.5005 0.9656; 0.1636 0.7534 0.9655; 0.0029 0.6660 0.2145; 0.1664 0.9182 0.2188; 0.9964 0.4998 0.4660; 0.1628 0.7523 0.4663; 0.0018 0.6654 0.7172; 0.1665 0.9188 0.7126; 0.3319 0.0009 0.9692; 0.4995 0.2472 0.9618; 0.3332 0.1666 0.2180; 0.5029 0.4104 0.2121; 0.5019 0.2450 0.4686; 0.3318 0.1641 0.7127; 0.3353 0.4988 0.9604; 0.4988 0.7548 0.9560; 0.3294 0.6690 0.2063; 0.4980 0.9215 0.2188; 0.4984 0.7554 0.4764; 0.3295 0.6715 0.7258; 0.4989 0.9221 0.7130; 0.6669 0.9997 0.9660; 0.8332 0.2482 0.9655; 0.6672 0.1658 0.2147; 0.8358 0.4128 0.2143; 0.6691 0.0001 0.4657; 0.8341 0.2481 0.4659; 0.6682 0.1645 0.7166; 0.8367 0.4142 0.7170; 0.6668 0.4961 0.9522; 0.8369 0.7530 0.9559; 0.8354 0.9206 0.2153; 0.6717 0.4960 0.4788; 0.8385 0.7537 0.4762; 0.6679 0.6682 0.7132; 0.8345 0.9203 0.7163", "Zn": "0.3317 0.0011 0.4624; 0.5025 0.4104 0.7180", "Sn": "0.3336 0.4989 0.4725; 0.6671 0.6668 0.2183", "N": "0.9996 0.0021 0.2236; 0.1648 0.2510 0.2227; 0.9995 0.1661 0.4751; 0.1548 0.4122 0.4774; 0.0000 0.0013 0.7263; 0.1652 0.2492 0.7272; 0.9995 0.1666 0.9747; 0.1654 0.4167 0.9733; 0.9991 0.5004 0.2223; 0.1659 0.7492 0.2228; 0.0006 0.6644 0.4763; 0.1563 0.9132 0.4730; 0.9988 0.5002 0.7277; 0.1638 0.7520 0.7275; 0.9985 0.6667 0.9737; 0.1635 0.9163 0.9773; 0.3321 0.0007 0.2104; 0.5014 0.2457 0.2244; 0.3313 0.1765 0.4732; 0.5107 0.4108 0.4620; 0.3314 0.9993 0.7376; 0.5008 0.2380 0.7249; 0.3324 0.1689 0.9765; 0.5013 0.4163 0.9850; 0.3314 0.5012 0.2194; 0.4896 0.7547 0.2276; 0.3316 0.6770 0.4798; 0.5092 0.9160 0.4756; 0.3230 0.5046 0.7299; 0.5001 0.7514 0.7232; 0.3336 0.6684 0.9708; 0.5023 0.9168 0.9750; 0.6682 0.9993 0.2233; 0.8341 0.2489 0.2244; 0.6697 0.1651 0.4739; 0.8360 0.4140 0.4757; 0.6686 0.9997 0.7266; 0.8338 0.2491 0.7252; 0.6682 0.1658 0.9756; 0.8331 0.4152 0.9740; 0.6705 0.4912 0.2287; 0.8441 0.7557 0.2293; 0.6672 0.6671 0.4795; 0.8343 0.9183 0.4760; 0.6768 0.5041 0.7212; 0.8352 0.7519 0.7209; 0.6674 0.6675 0.9672; 0.8341 0.9164 0.9739"}}, "run_times": ["one route's r²SCAN+rVV10 relaxations and elastic bands in our DFT code, with starts and steps from PET-MAD (96 atoms): 698 s on 8 vCPUs (AMD EPYC 9755).", "a search for paths with PET-MAD, and its r²SCAN+rVV10 saddles in our DFT code, 2 runs (96 atoms): 2,317 to 4,679 s each on 16 vCPUs (Intel Xeon 6975P-C).", "r²SCAN+rVV10 single points in our DFT code, with a search for lower electronic states and Bader charges (96 atoms): 437 s on 8 vCPUs (AMD EPYC 9755).", "the phases, bands and saddle relaxed again in r²SCAN, in our DFT code, with steps from PET-MAD (96 atoms): 325 s on 8 vCPUs (AMD EPYC 9755).", "r²SCAN single points in our DFT code, with a search for lower electronic states (96 atoms): 104 s on 8 vCPUs (AMD EPYC 9755).", "the phases, bands and saddle relaxed again in PBEsol, in our DFT code, with steps from PET-MAD (96 atoms): 316 s on 8 vCPUs (AMD EPYC 9755).", "PBEsol single points in our DFT code, with a search for lower electronic states (96 atoms): 61 s on 8 vCPUs (AMD EPYC 9755).", "the phases, bands and saddle relaxed again in LDA, in our DFT code, with steps from PET-MAD (96 atoms): 326 s on 8 vCPUs (AMD EPYC 9755).", "LDA single points in our DFT code, with a search for lower electronic states (96 atoms): 53 s on 8 vCPUs (AMD EPYC 9755).", "HSE06 single points in our DFT code, with a search for lower electronic states (96 atoms): 31 s on one H100.", "r²SCAN+rVV10 single points in our DFT code, with a search for lower electronic states and Berry phases (96 atoms): 140 s on 8 vCPUs (AMD EPYC 9755).", "r²SCAN single points in our DFT code, with a search for lower electronic states and Berry phases (96 atoms): 151 s on 8 vCPUs (AMD EPYC 9755).", "PBEsol single points in our DFT code, with a search for lower electronic states and Berry phases (96 atoms): 91 s on 8 vCPUs (AMD EPYC 9755).", "LDA single points in our DFT code, with a search for lower electronic states and Berry phases (96 atoms): 93 s on 8 vCPUs (AMD EPYC 9755)."]}